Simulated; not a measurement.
{"formula": "BiNbO4", "space_group": "Cmc2_1", "property": "shifts of the vibrations at Γ with pressure", "method": {"name": "harmonic modes at Γ, from force constants by perturbation theory in r²SCAN, in cells with 2% less and more volume, with the shape and atoms relaxed", "program": "The DFT code, with our own scripts for the modes and their slopes", "known_error": "In our tests on 14 insulators without moments, half of 62 measured slopes, all under 10 cm⁻¹ per GPa, were met within 0.4, and nine in ten within 1.1."}, "notes": ["A Grüneisen parameter is −d ln ν/d ln V, and a slope is that times the frequency over the bulk modulus, both at zero pressure and 0 K.", "A line whose frequency is imaginary or zero is given no shift.", "In our tests, two codes' Grüneisen parameters differed by up to 0.15 for lines above 170 cm⁻¹, and mostly by up to 0.4 for those from 90 to 150, and none under 90 was compared. For a line near 90 cm⁻¹ that pressure softens fast, they were −5.9 and −4.4.", "Polar modes are taken at their transverse frequencies.", "A negative frequency is an imaginary one.", "The vibrations are calculated without spin–orbit coupling, which can shift them with such heavy atoms.", "The remaining notes are on the crystal's structure and ground state.", "With spin–orbit coupling a gap in r²SCAN is usually too narrow, so it needn't be nearer the real one than the gap without."], "caution": "Some of these results are doubtful; see the notes after them.", "values": {"highest_mode_slope_cm-1_per_GPa": null, "highest_mode_gruneisen_parameter": null, "least_gruneisen_parameter_of_modes_from_50_cm-1": null, "modes": [{"frequency_cm-1": -118, "symmetry": "B1", "allowed_in": "Raman and infrared", "gruneisen_parameter": null, "slope_cm-1_per_GPa": null, "kinetic_energy_and_motion": "O 50%, Nb 49%; stretches Nb–O"}, {"frequency_cm-1": -87, "symmetry": "A2", "allowed_in": "Raman", "gruneisen_parameter": null, "slope_cm-1_per_GPa": null, "kinetic_energy_and_motion": "Nb 93%"}, {"frequency_cm-1": 63, "symmetry": "A2", "allowed_in": "Raman", "gruneisen_parameter": null, "slope_cm-1_per_GPa": null, "kinetic_energy_and_motion": "Bi 94%"}, {"frequency_cm-1": 66, "symmetry": "A1", "allowed_in": "Raman and infrared", "gruneisen_parameter": null, "slope_cm-1_per_GPa": null, "kinetic_energy_and_motion": "Bi 39%, O 36%, Nb 24%"}, {"frequency_cm-1": 78, "symmetry": "B1", "allowed_in": "Raman and infrared", "gruneisen_parameter": null, "slope_cm-1_per_GPa": null, "kinetic_energy_and_motion": "Bi 41%, O 33%, Nb 25%"}, {"frequency_cm-1": 103, "symmetry": "A1", "allowed_in": "Raman and infrared", "gruneisen_parameter": null, "slope_cm-1_per_GPa": null, "kinetic_energy_and_motion": "Bi 77%"}, {"frequency_cm-1": 112, "symmetry": "B2", "allowed_in": "Raman and infrared", "gruneisen_parameter": null, "slope_cm-1_per_GPa": null, "kinetic_energy_and_motion": "Bi 83%"}, {"frequency_cm-1": 129, "symmetry": "A1", "allowed_in": "Raman and infrared", "gruneisen_parameter": null, "slope_cm-1_per_GPa": null, "kinetic_energy_and_motion": "O 59%, Nb 21%, Bi 20%"}, {"frequency_cm-1": 132, "symmetry": "B2", "allowed_in": "Raman and infrared", "gruneisen_parameter": null, "slope_cm-1_per_GPa": null, "kinetic_energy_and_motion": "O 58%, Nb 31%"}, {"frequency_cm-1": 148, "symmetry": "B2", "allowed_in": "Raman and infrared", "gruneisen_parameter": null, "slope_cm-1_per_GPa": null, "kinetic_energy_and_motion": "Bi 36%, Nb 32%, O 32%"}, {"frequency_cm-1": 231, "symmetry": "A1", "allowed_in": "Raman and infrared", "gruneisen_parameter": null, "slope_cm-1_per_GPa": null, "kinetic_energy_and_motion": "O 85%"}, {"frequency_cm-1": 233, "symmetry": "A2", "allowed_in": "Raman", "gruneisen_parameter": null, "slope_cm-1_per_GPa": null, "kinetic_energy_and_motion": "O 98%"}, {"frequency_cm-1": 244, "symmetry": "B2", "allowed_in": "Raman and infrared", "gruneisen_parameter": null, "slope_cm-1_per_GPa": null, "kinetic_energy_and_motion": "O 75%, Nb 23%"}, {"frequency_cm-1": 258, "symmetry": "A1", "allowed_in": "Raman and infrared", "gruneisen_parameter": null, "slope_cm-1_per_GPa": null, "kinetic_energy_and_motion": "O 70%, Nb 28%"}, {"frequency_cm-1": 283, "symmetry": "B1", "allowed_in": "Raman and infrared", "gruneisen_parameter": null, "slope_cm-1_per_GPa": null, "kinetic_energy_and_motion": "O 99%"}, {"frequency_cm-1": 289, "symmetry": "B2", "allowed_in": "Raman and infrared", "gruneisen_parameter": null, "slope_cm-1_per_GPa": null, "kinetic_energy_and_motion": "O 96%"}, {"frequency_cm-1": 290, "symmetry": "A2", "allowed_in": "Raman", "gruneisen_parameter": null, "slope_cm-1_per_GPa": null, "kinetic_energy_and_motion": "O 99%"}, {"frequency_cm-1": 293, "symmetry": "A1", "allowed_in": "Raman and infrared", "gruneisen_parameter": null, "slope_cm-1_per_GPa": null, "kinetic_energy_and_motion": "O 84%, Nb 16%"}, {"frequency_cm-1": 319, "symmetry": "A2", "allowed_in": "Raman", "gruneisen_parameter": null, "slope_cm-1_per_GPa": null, "kinetic_energy_and_motion": "O 100%"}, {"frequency_cm-1": 331, "symmetry": "B2", "allowed_in": "Raman and infrared", "gruneisen_parameter": null, "slope_cm-1_per_GPa": null, "kinetic_energy_and_motion": "O 79%, Nb 19%"}, {"frequency_cm-1": 348, "symmetry": "A1", "allowed_in": "Raman and infrared", "gruneisen_parameter": null, "slope_cm-1_per_GPa": null, "kinetic_energy_and_motion": "O 58%, Nb 41%"}, {"frequency_cm-1": 387, "symmetry": "B2", "allowed_in": "Raman and infrared", "gruneisen_parameter": null, "slope_cm-1_per_GPa": null, "kinetic_energy_and_motion": "Nb 52%, O 45%"}, {"frequency_cm-1": 397, "symmetry": "A1", "allowed_in": "Raman and infrared", "gruneisen_parameter": null, "slope_cm-1_per_GPa": null, "kinetic_energy_and_motion": "O 98%; stretches Nb–O"}, {"frequency_cm-1": 430, "symmetry": "B1", "allowed_in": "Raman and infrared", "gruneisen_parameter": null, "slope_cm-1_per_GPa": null, "kinetic_energy_and_motion": "O 100%"}, {"frequency_cm-1": 439, "symmetry": "B2", "allowed_in": "Raman and infrared", "gruneisen_parameter": null, "slope_cm-1_per_GPa": null, "kinetic_energy_and_motion": "O 93%"}, {"frequency_cm-1": 444, "symmetry": "A1", "allowed_in": "Raman and infrared", "gruneisen_parameter": null, "slope_cm-1_per_GPa": null, "kinetic_energy_and_motion": "O 99%"}, {"frequency_cm-1": 480, "symmetry": "B2", "allowed_in": "Raman and infrared", "gruneisen_parameter": null, "slope_cm-1_per_GPa": null, "kinetic_energy_and_motion": "O 99%; stretches Nb–O"}, {"frequency_cm-1": 494, "symmetry": "A2", "allowed_in": "Raman", "gruneisen_parameter": null, "slope_cm-1_per_GPa": null, "kinetic_energy_and_motion": "O 100%; stretches Nb–O"}, {"frequency_cm-1": 502, "symmetry": "B1", "allowed_in": "Raman and infrared", "gruneisen_parameter": null, "slope_cm-1_per_GPa": null, "kinetic_energy_and_motion": "O 100%; stretches Nb–O"}, {"frequency_cm-1": 576, "symmetry": "B2", "allowed_in": "Raman and infrared", "gruneisen_parameter": null, "slope_cm-1_per_GPa": null, "kinetic_energy_and_motion": "O 96%"}, {"frequency_cm-1": 644, "symmetry": "A1", "allowed_in": "Raman and infrared", "gruneisen_parameter": null, "slope_cm-1_per_GPa": null, "kinetic_energy_and_motion": "O 96%; stretches Nb–O"}, {"frequency_cm-1": 685, "symmetry": "A1", "allowed_in": "Raman and infrared", "gruneisen_parameter": null, "slope_cm-1_per_GPa": null, "kinetic_energy_and_motion": "O 85%; stretches Nb–O"}, {"frequency_cm-1": 876, "symmetry": "B2", "allowed_in": "Raman and infrared", "gruneisen_parameter": null, "slope_cm-1_per_GPa": null, "kinetic_energy_and_motion": "O 97%; stretches Nb–O"}], "bulk_modulus_GPa": 71, "percent_change_of_axes_for_1_percent_of_volume": {"a": 0.02, "b": 0.48, "c": 0.5}}, "structure": {"cell": {"a": 3.915, "b": 15.102, "c": 5.645}, "sites": [["Bi", "4a", 0, 0.1923, 0], ["Nb", "4a", 0, 0.4178, 0.0448], ["O", "4a", 0, 0.0933, 0.5827], ["O", "4a", 0, 0.3008, 0.2763], ["O", "4a", 0, 0.3242, 0.8064], ["O", "4a", 0, 0.4804, 0.3631]], "relaxed_in": "r²SCAN", "starting_structure": "a calculated one from the Open Quantum Materials Database"}, "ground_state": {"method": "r²SCAN", "program": "dft", "energy_above_hull_meV_per_atom": 25, "magnetic_order": "none"}, "notes_on_the_results": {"notes": ["The line at 129 cm⁻¹ moves too unevenly on the two sides to have a single slope. Squeezing and stretching give Grüneisen parameters of 1.53 and −1.13. Any other figure for such a line is the mean of the two sides', and counts as no value.", "An imaginary frequency means that in r²SCAN the crystal would distort along that vibration. Moving the atoms along the vibration at 118i cm⁻¹ would lower the space group to Cc.", "No shift counts as a value, since the structure is unstable as calculated.", "Its harmonic spectrum, by frozen waves, has a mode of 117i cm⁻¹ at Γ, so the crystal may distort at 0 K, and all of this is for the undistorted structure.", "The remaining notes are on the crystal's structure and ground state.", "The crystal lies 25 meV per atom above another structure of this formula, a measured one (COD 1532718) in space group Pnna.", "Without spin–orbit coupling, a wide gap in r²SCAN of an oxide of Bi is typically within about 10% of the measured edge of absorption."]}, "run_times": {"this_property": ["r²SCAN relaxation in a fixed cell, 8 runs (12 atoms, 240 k-points): from 9 s (1 step) to 26 s (6 steps) on 16 vCPUs, summing to 2.8 min.", "r²SCAN DFPT Γ-point phonons with their ground state, 3 runs (12 atoms, 48 k-points): 16 to 21 s each on 16 vCPUs (AMD EPYC), summing to 56 s.", "Together these used 60 vCPU-minutes."]}}